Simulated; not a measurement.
{"formula": "GeSi", "space_group": "F-43m", "property": "point defect", "of": {"defect": "Er on Si's site"}, "method": {"name": "HSE06 supercell at one k-point, with the atoms relaxed from where r²SCAN left them after a search in PBEsol, and corrected for its size, with r²SCAN's changes of energy in a larger supercell of 256 atoms, with the 4f electrons of Er held in the core, as many as Er³⁺ has", "program": "VASP 6.6.1, with our DFT code for the band gap and the permittivities, our DFT code for the step to the valence-band top, and pydefect 0.10.1 for the correction", "known_error": "This sort of defect wasn't checked systematically, but donors' levels deeper than 0.1 eV were 0.3 eV from measured ones on average, and anion vacancies' 0.5 eV; any level at which the 4f shell of Er gains or loses an electron is missing, and so is any charge that needs one; those tests had no larger supercell and no relaxation in the hybrid. This method failed a later check on impurities of many sorts, though it would have passed without the cases in Ge. It missed 11 of 52 measured levels, and we allowed at most a fifth. With each missed one put at a band edge, it was off by 17% of the gap on average, and a guess of mid-gap by 24%. That leaves out 54 more, which it hadn't settled or hadn't been run for. Of the 33 in hosts other than Ge it missed 2, and was off by 9%, against that guess's 24%. Any check of this hybrid's levels against measurement, here or in the notes, used r²SCAN's step from the supercell's highest filled level to the valence-band top. None was repeated with the hybrid's own step, which is used here. That step is calculated in our DFT code, and is taken to be the same in VASP. None of our checks against measurement used the larger supercell that is used here, or its k-point."}, "notes": ["Charges from +1 to −1 were calculated, in a supercell of 54 atoms whose images lie 11.8 Å apart. There, at one mean-value k-point, away from Γ, VASP relaxed nine defect structures with PBEsol, and then, with r²SCAN, the best at each charge that the defect held. A relaxation stops, often at its first step in the second functional, once it is predicted to gain under 4 meV more in the first or 8 meV in the second, and that gain is counted. One that runs out of steps may have up to 50 meV left. The size correction (after Kumagai and Oba) uses a static permittivity of 13.0.", "The 4f electrons of Er are held in the core, so any band edge, level or trapping that they would bring is left out."], "caution": "Some of these results are doubtful; see the notes after them.", "values": {"host_band_gap_eV": 1.1, "stable_charges": [1, 0, -1], "transition_levels": [{"charges": "+1/0", "above_valence_band_eV": 0.2, "below_conduction_band_eV": 0.9}, {"charges": "0/-1", "above_valence_band_eV": 0.41, "below_conduction_band_eV": 0.69}]}, "structure": {"cell": {"a": 5.545}, "sites": [["Ge", "4a", 0, 0, 0], ["Si", "4c", 0.25, 0.25, 0.25]], "relaxed_in": "r²SCAN", "starting_structure": "a calculated one from the Materials Project"}, "ground_state": {"method": "r²SCAN", "program": "our DFT code", "energy_above_hull_meV_per_atom": 13, "magnetic_order": "none"}, "notes_on_the_results": {"notes": ["VASP then relaxed the perfect cell and three of the defect's structures in HSE06, on the same lattice. The perfect cell's atoms hardly moved. The valence-band top is the perfect cell's highest level, moved by HSE06's own step from its k-point to the true top, and the gap of 1.1 eV is HSE06's by our DFT code. The step from the perfect cell's highest filled level to the valence-band top is 0.26 eV, by two HSE06 runs in our DFT code on r²SCAN's structures: the perfect supercell at its one k-point, and the crystal's own cell on a k-mesh. Having only one k-point shifts that level, usually downwards through the exact exchange, and counting the step from it cancels that error.", "With r²SCAN, VASP also relaxed the states that come within 1 eV of being stable in a larger supercell, of 256 atoms whose images lie 19.2 Å apart, and corrected them likewise. That changed their energies by +0.87 eV at +1, +0.41 eV at 0 and +0.26 eV at −1. That cell is body-centred cubic, and its one k-point, the zone's corner P, at (¼, ¼, ¼), keeps the whole symmetry of a tetrahedral site. The first cell's k-point doesn't, and so it splits degenerate levels, and can lower a defect's energy and distort it falsely. So a distortion that is described here may be partly or wholly false. HSE06 wasn't run in that cell, and its energies at those charges are given the same changes. A still larger cell might move a level by up to as much again, either way.", "The structure changes from the first supercell to the larger, by about 0.5 Å at a charge of 0 and 0.3 Å at a charge of −1. So that change of energy includes a change of form, which the hybrid may not share, and the levels beside such a charge are less sure.", "As the Fermi level rises through the gap, the defect's charge goes from +1 to 0, then −1. (+1/0) lies 0.20 eV above the valence-band top and 0.90 eV below the conduction-band bottom. (0/−1) lies 0.41 eV above the valence-band top and 0.69 eV below the conduction-band bottom.", "At a charge of −1, it has 4 Ge at 2.74 to 2.87 Å and 3 Si at 3.13 to 3.32 Å, where Si had 4 Ge at 2.40 Å, and lies 1.0 Å off the site, and one Ge atom has moved 1.5 Å away from the defect's site. At a charge of 0, with one unpaired electron and 48% of the atoms' spin on one Ge and one Er, it has 4 Ge at 2.68 to 2.83 Å and 2 Si at 3.25 Å, where Si had 4 Ge at 2.40 Å, and lies 1.0 Å off the site, and one Ge atom has moved 1.2 Å away from the defect's site. At a charge of +1, it has 4 Ge at 2.68 to 2.85 Å, where Si had 4 Ge at 2.40 Å, and lies 1.0 Å off the site.", "The defect's own relaxation in HSE06 gained 0.01 eV at +1, 0.01 eV at 0 and 0.01 eV at −1.", "No figures are given for its capture of an electron at a charge of 0, since the atoms' relaxation between the two charges was calculated only in the first supercell, whose k-point can distort them falsely.", "This Er has no valence electron left to give once the defect's charge is −1, so at +1 the further holes are on the host's atoms. At a charge of +1 the larger supercell changed the energy by far more than is usual, which may come from the first cell's k-point or from a change of structure, so the energies and levels there are less sure. Only the nearest neighbours are listed, so longer bonds may be left out.", "The charge 0 is stable by only 0.10 eV, which is within this method's error, so it may not be stable at all.", "Another form of this crystal is 5 meV per atom lower, so this one may be unstable to a distortion that this supercell can't hold.", "The remaining notes are on the crystal's structure and ground state.", "At its size, the gap in r²SCAN is typically 20 to 40% too narrow, by our tests, and can be under half the real one."]}, "run_times": {"this_property": ["Our DFT code, r²SCAN single point (2 atoms, 6×6×6 k-mesh): 2 s on 4 vCPUs (AMD EPYC 9R05).", "Our DFT code, HSE06 single point with band energies (2 atoms, 7×7×7 k-mesh, bands at 3 k-points): 6 s on 16 vCPUs (AMD EPYC).", "Our DFT code, r²SCAN single point with band energies (2 atoms, 432 k-points, bands at 4 k-points): 3 s on 4 vCPUs (Intel Xeon 6975P-C).", "Our DFT code, r²SCAN DFPT Γ-point phonons, permittivity and Born charges with their ground state (2 atoms, 7×7×7 k-mesh, 10×10×10 k-mesh for the density and further k-points of its own for the field's response): 12 s on 4 vCPUs (Intel Xeon 6975P-C).", "pydefect, finite-size charge corrections, 14 runs: 2 to 5 s each on 4 vCPUs (AMD EPYC), summing to 37 s.", "Our DFT code, HSE06 single point of the perfect supercell for the step to the valence-band top (54 atoms, 1 k-point): 18 s on 16 vCPUs (Intel Xeon).", "Our DFT code, HSE06 single point with band edges for the step to the valence-band top (2 atoms, 576 k-points): 9 s on 16 vCPUs (Intel Xeon).", "Its runs, timed or not, include those on the perfect crystal, and the semilocal search for the defect's structures."]}}